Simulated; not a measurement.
{"material": "amorphous Ti₀.₉Hf₀.₁O₁.₄₅N₀.₃₆ on 4H-SiC", "family": "amorphous insulators on GaN and silicon carbide", "design": {"channel": "4H-SiC", "host": "Ti", "guest": "Hf", "share": 0.1, "nitrogen": 0.2}, "what": "one periodic stack of amorphous Ti₀.₉Hf₀.₁O₁.₄₅N₀.₃₆ and 4H-SiC(0001), with two interfaces", "formula": "Hf4Ti34C120H24N16O64Si120", "method": "Quenched from the melt with the learned potential PET-MAD, and partly relaxed in r²SCAN with the channel's inner planes held. The barriers use this stack's line-up, HSE06 edges for the channel, and dielectric-dependent PBE0 edges for the vibrating glass. The channel is two mirrored halves, whose backs are capped with hydrogen and face each other across a gap.", "check_against_measurements": {"summary": "Barriers for holes were compared with 18 photoemission values from three groups, mostly of simple oxides on GaN. A change of insulator within one group's values was 0.63 eV off, against 1.03 eV for predicting no change, but among the metal oxides alone it was hardly better than predicting no change. Barriers for electrons failed the same check (1.6 eV off, no better than no change), and oxynitrides, the interface's own dipole and the other properties are unchecked.", "properties": {"barrier for holes": {"bar": "missed, with an error in a change of 0.63 eV, where 0.5 was allowed and predicting no change gives 1.03", "least_change_taken_as_resolved": "0.65 eV"}}, "failed": {"barrier for electrons": "an error in a change of 1.63 eV, against a bar of 0.50 and 1.60 for predicting no change"}}, "known_limit": "Against 12 measured cases on GaN and SiC, ten of this method's conduction edges were within about 0.8 eV, as often high as low. MgO's was about 3 eV too low, and that of an oxide of Al and Ti 1.5 eV too high. So a change in the barrier for electrons between insulators was no better than predicting none.", "caveats": ["By our own rule, a cell is partly crystallised if its cations' strongest Bragg peak is over half a perfect crystal's. Glassy ones have 0.15 to 0.4 of it, and some lie between.", "The hybrid's gaps of these glasses can miss those of real films by about 2 eV either way. Silica's is 9.9 eV against a measured 8.9 (Afanas'ev and Stesmans, 2000), and MgO's barriers on GaN are 2.3 eV for holes and 0.1 for electrons, against a measured 1.2 and 2.8 (Supardan and colleagues, 2019)."], "quench_ps": 13.8, "partly_crystallised": false, "strongest_bragg_peak_of_the_cations": 0.255, "barriers_ev": {"electrons": -1.033, "holes": 1.336}, "r2scan_gap_at_one_k_point_ev": 1.273, "largest_force_left_ev_angstrom": 0.209, "structure_from_learned_potential": {"lattice_angstrom": [[9.228, 5.328, 0.0], [-9.228, 5.328, 0.0], [0.0, 0.0, 45.125]], "sites_fractional": [["Si", 0.0024, 0.5012, 0.6073], ["Si", 0.1678, 0.8333, 0.6066], ["Si", 0.004, 0.9972, 0.606], ["Si", 0.1731, 0.336, 0.6057], ["Si", 0.3325, 0.6649, 0.6087], ["Si", 0.3356, 0.1688, 0.6076], ["Si", 0.499, 0.4984, 0.6068], ["Si", 0.6669, 0.835, 0.6078], ["Si", 0.499, 0.9975, 0.6077], ["Si", 0.6655, 0.3337, 0.6075], ["Si", 0.8349, 0.6683, 0.607], ["Si", 0.8425, 0.1682, 0.61], ["C", 0.1682, 0.6671, 0.5934], ["C", 0.3347, 0.0017, 0.5933], ["C", 0.169, 0.1665, 0.5928], ["C", 0.337, 0.5037, 0.5921], ["C", 0.4998, 0.8322, 0.5937], ["C", 0.5005, 0.333, 0.5928], ["C", 0.6674, 0.6675, 0.5941], ["C", 0.8358, 0.0001, 0.5942], ["C", 0.6707, 0.1665, 0.5957], ["C", 0.8336, 0.4999, 0.594], ["C", 0.0009, 0.83, 0.5922], ["C", 0.0027, 0.3344, 0.5938], ["Si", 0.1672, 0.6666, 0.5517], ["Si", 0.3335, 0.0004, 0.5516], ["Si", 0.1674, 0.1667, 0.5513], ["Si", 0.3342, 0.5012, 0.5512], ["Si", 0.4995, 0.8326, 0.5519], ["Si", 0.4996, 0.333, 0.5514], ["Si", 0.6665, 0.667, 0.5518], ["Si", 0.8335, 0.0003, 0.552], ["Si", 0.6676, 0.1665, 0.5525], ["Si", 0.8333, 0.5, 0.5518], ["Si", 0.0001, 0.8324, 0.551], ["Si", 0.0001, 0.3333, 0.5518], ["C", 0.1667, 0.5, 0.5377], ["C", 0.3333, 0.8333, 0.5377], ["C", 0.1667, 1.0, 0.5377], ["C", 0.3333, 0.3333, 0.5377], ["C", 0.5, 0.6667, 0.5377], ["C", 0.5, 0.1667, 0.5377], ["C", 0.6667, 0.5, 0.5377], ["C", 0.8333, 0.8333, 0.5377], ["C", 0.6667, 1.0, 0.5377], ["C", 0.8333, 0.3333, 0.5377], ["C", 0.0, 0.6667, 0.5377], ["C", 0.0, 0.1667, 0.5377], ["Si", 0.1667, 0.5, 0.4957], ["Si", 0.3333, 0.8333, 0.4957], ["Si", 0.1667, 1.0, 0.4957], ["Si", 0.3333, 0.3333, 0.4957], ["Si", 0.5, 0.6667, 0.4957], ["Si", 0.5, 0.1667, 0.4957], ["Si", 0.6667, 0.5, 0.4957], ["Si", 0.8333, 0.8333, 0.4957], ["Si", 0.6667, 1.0, 0.4957], ["Si", 0.8333, 0.3333, 0.4957], ["Si", 0.0, 0.6667, 0.4957], ["Si", 0.0, 0.1667, 0.4957], ["C", 0.1667, 0.6667, 0.4817], ["C", 0.3333, 0.0, 0.4817], ["C", 0.1667, 0.1667, 0.4817], ["C", 0.3333, 0.5, 0.4817], ["C", 0.5, 0.8333, 0.4817], ["C", 0.5, 0.3333, 0.4817], ["C", 0.6667, 0.6667, 0.4817], ["C", 0.8333, 0.0, 0.4817], ["C", 0.6667, 0.1667, 0.4817], ["C", 0.8333, 0.5, 0.4817], ["C", 0.0, 0.8333, 0.4817], ["C", 0.0, 0.3333, 0.4817], ["Si", 0.1667, 0.6667, 0.4399], ["Si", 0.3333, 0.0, 0.4399], ["Si", 0.1667, 0.1667, 0.4399], ["Si", 0.3333, 0.5, 0.4399], ["Si", 0.5, 0.8333, 0.4399], ["Si", 0.5, 0.3333, 0.4399], ["Si", 0.6667, 0.6667, 0.4399], ["Si", 0.8333, 0.0, 0.4399], ["Si", 0.6667, 0.1667, 0.4399], ["Si", 0.8333, 0.5, 0.4399], ["Si", 0.0, 0.8333, 0.4399], ["Si", 0.0, 0.3333, 0.4399], ["C", 1.0, 0.5, 0.4261], ["C", 0.1667, 0.8333, 0.4261], ["C", 0.0, 0.0, 0.4261], ["C", 0.1667, 0.3333, 0.4261], ["C", 0.3333, 0.6667, 0.4261], ["C", 0.3333, 0.1667, 0.4261], ["C", 0.5, 0.5, 0.4261], ["C", 0.6667, 0.8333, 0.4261], ["C", 0.5, 1.0, 0.4261], ["C", 0.6667, 0.3333, 0.4261], ["C", 0.8333, 0.6667, 0.4261], ["C", 0.8333, 0.1667, 0.4261], ["Si", 1.0, 0.5, 0.3841], ["Si", 0.1667, 0.8333, 0.3841], ["Si", 0.0, 0.0, 0.3841], ["Si", 0.1667, 0.3333, 0.3841], ["Si", 0.3333, 0.6667, 0.3841], ["Si", 0.3333, 0.1667, 0.3841], ["Si", 0.5, 0.5, 0.3841], ["Si", 0.6667, 0.8333, 0.3841], ["Si", 0.5, 1.0, 0.3841], ["Si", 0.6667, 0.3333, 0.3841], ["Si", 0.8333, 0.6667, 0.3841], ["Si", 0.8333, 0.1667, 0.3841], ["C", 0.1667, 0.6667, 0.3701], ["C", 0.3333, 0.0, 0.3701], ["C", 0.1667, 0.1667, 0.3701], ["C", 0.3333, 0.5, 0.3701], ["C", 0.5, 0.8333, 0.3701], ["C", 0.5, 0.3333, 0.3701], ["C", 0.6667, 0.6667, 0.3701], ["C", 0.8333, 0.0, 0.3701], ["C", 0.6667, 0.1667, 0.3701], ["C", 0.8333, 0.5, 0.3701], ["C", 0.0, 0.8333, 0.3701], ["C", 0.0, 0.3333, 0.3701], ["H", 0.1667, 0.6667, 0.3464], ["H", 0.3333, 0.0, 0.3464], ["H", 0.1667, 0.1667, 0.3464], ["H", 0.3333, 0.5, 0.3464], ["H", 0.5, 0.8333, 0.3464], ["H", 0.5, 0.3333, 0.3464], ["H", 0.6667, 0.6667, 0.3464], ["H", 0.8333, 0.0, 0.3464], ["H", 0.6667, 0.1667, 0.3464], ["H", 0.8333, 0.5, 0.3464], ["H", 0.0, 0.8333, 0.3464], ["H", 0.0, 0.3333, 0.3464], ["Si", 0.9931, 0.5032, 0.0013], ["Si", 0.1641, 0.8367, 0.9998], ["Si", 0.9966, 0.0022, 1.0], ["Si", 0.1613, 0.3385, 0.9986], ["Si", 0.3253, 0.6659, 0.0013], ["Si", 0.3316, 0.1695, 0.9979], ["Si", 0.4958, 0.5036, 0.9989], ["Si", 0.6598, 0.8335, 0.9983], ["Si", 0.4971, 0.0034, 0.9989], ["Si", 0.6614, 0.3364, 1.0], ["Si", 0.8314, 0.6719, 0.9987], ["Si", 0.8277, 0.1662, 0.0004], ["C", 0.1613, 0.6696, 0.0144], ["C", 0.3305, 0.0017, 0.0132], ["C", 0.1633, 0.1703, 0.0122], ["C", 0.3281, 0.5003, 0.0141], ["C", 0.4947, 0.8348, 0.0135], ["C", 0.4957, 0.3364, 0.0136], ["C", 0.665, 0.6696, 0.0129], ["C", 0.8293, 0.9994, 0.0135], ["C", 0.6633, 0.169, 0.0139], ["C", 0.8279, 0.5041, 0.0135], ["C", 0.9979, 0.8366, 0.0136], ["C", 0.9945, 0.335, 0.0139], ["Si", 0.1661, 0.6676, 0.0561], ["Si", 0.3331, 0.0003, 0.0553], ["Si", 0.1664, 0.1676, 0.055], ["Si", 0.3325, 0.4995, 0.0556], ["Si", 0.4993, 0.8338, 0.0554], ["Si", 0.499, 0.3338, 0.0553], ["Si", 0.6666, 0.6672, 0.0551], ["Si", 0.8326, 0.9994, 0.0555], ["Si", 0.6659, 0.1669, 0.0556], ["Si", 0.8319, 0.5008, 0.0557], ["Si", 0.9996, 0.834, 0.0557], ["Si", 0.9992, 0.3335, 0.0557], ["C", 0.1667, 0.5, 0.0696], ["C", 0.3333, 0.8333, 0.0696], ["C", 0.1667, 1.0, 0.0696], ["C", 0.3333, 0.3333, 0.0696], ["C", 0.5, 0.6667, 0.0696], ["C", 0.5, 0.1667, 0.0696], ["C", 0.6667, 0.5, 0.0696], ["C", 0.8333, 0.8333, 0.0696], ["C", 0.6667, 1.0, 0.0696], ["C", 0.8333, 0.3333, 0.0696], ["C", 0.0, 0.6667, 0.0696], ["C", 0.0, 0.1667, 0.0696], ["Si", 0.1667, 0.5, 0.1116], ["Si", 0.3333, 0.8333, 0.1116], ["Si", 0.1667, 1.0, 0.1116], ["Si", 0.3333, 0.3333, 0.1116], ["Si", 0.5, 0.6667, 0.1116], ["Si", 0.5, 0.1667, 0.1116], ["Si", 0.6667, 0.5, 0.1116], ["Si", 0.8333, 0.8333, 0.1116], ["Si", 0.6667, 1.0, 0.1116], ["Si", 0.8333, 0.3333, 0.1116], ["Si", 0.0, 0.6667, 0.1116], ["Si", 0.0, 0.1667, 0.1116], ["C", 0.1667, 0.6667, 0.1256], ["C", 0.3333, 0.0, 0.1256], ["C", 0.1667, 0.1667, 0.1256], ["C", 0.3333, 0.5, 0.1256], ["C", 0.5, 0.8333, 0.1256], ["C", 0.5, 0.3333, 0.1256], ["C", 0.6667, 0.6667, 0.1256], ["C", 0.8333, 0.0, 0.1256], ["C", 0.6667, 0.1667, 0.1256], ["C", 0.8333, 0.5, 0.1256], ["C", 0.0, 0.8333, 0.1256], ["C", 0.0, 0.3333, 0.1256], ["Si", 0.1667, 0.6667, 0.1674], ["Si", 0.3333, 0.0, 0.1674], ["Si", 0.1667, 0.1667, 0.1674], ["Si", 0.3333, 0.5, 0.1674], ["Si", 0.5, 0.8333, 0.1674], ["Si", 0.5, 0.3333, 0.1674], ["Si", 0.6667, 0.6667, 0.1674], ["Si", 0.8333, 0.0, 0.1674], ["Si", 0.6667, 0.1667, 0.1674], ["Si", 0.8333, 0.5, 0.1674], ["Si", 0.0, 0.8333, 0.1674], ["Si", 0.0, 0.3333, 0.1674], ["C", 1.0, 0.5, 0.1812], ["C", 0.1667, 0.8333, 0.1812], ["C", 0.0, 0.0, 0.1812], ["C", 0.1667, 0.3333, 0.1812], ["C", 0.3333, 0.6667, 0.1812], ["C", 0.3333, 0.1667, 0.1812], ["C", 0.5, 0.5, 0.1812], ["C", 0.6667, 0.8333, 0.1812], ["C", 0.5, 1.0, 0.1812], ["C", 0.6667, 0.3333, 0.1812], ["C", 0.8333, 0.6667, 0.1812], ["C", 0.8333, 0.1667, 0.1812], ["Si", 1.0, 0.5, 0.2232], ["Si", 0.1667, 0.8333, 0.2232], ["Si", 0.0, 0.0, 0.2232], ["Si", 0.1667, 0.3333, 0.2232], ["Si", 0.3333, 0.6667, 0.2232], ["Si", 0.3333, 0.1667, 0.2232], ["Si", 0.5, 0.5, 0.2232], ["Si", 0.6667, 0.8333, 0.2232], ["Si", 0.5, 1.0, 0.2232], ["Si", 0.6667, 0.3333, 0.2232], ["Si", 0.8333, 0.6667, 0.2232], ["Si", 0.8333, 0.1667, 0.2232], ["C", 0.1667, 0.6667, 0.2372], ["C", 0.3333, 0.0, 0.2372], ["C", 0.1667, 0.1667, 0.2372], ["C", 0.3333, 0.5, 0.2372], ["C", 0.5, 0.8333, 0.2372], ["C", 0.5, 0.3333, 0.2372], ["C", 0.6667, 0.6667, 0.2372], ["C", 0.8333, 0.0, 0.2372], ["C", 0.6667, 0.1667, 0.2372], ["C", 0.8333, 0.5, 0.2372], ["C", 0.0, 0.8333, 0.2372], ["C", 0.0, 0.3333, 0.2372], ["H", 0.1667, 0.6667, 0.2609], ["H", 0.3333, 0.0, 0.2609], ["H", 0.1667, 0.1667, 0.2609], ["H", 0.3333, 0.5, 0.2609], ["H", 0.5, 0.8333, 0.2609], ["H", 0.5, 0.3333, 0.2609], ["H", 0.6667, 0.6667, 0.2609], ["H", 0.8333, 0.0, 0.2609], ["H", 0.6667, 0.1667, 0.2609], ["H", 0.8333, 0.5, 0.2609], ["H", 0.0, 0.8333, 0.2609], ["H", 0.0, 0.3333, 0.2609], ["O", 0.9853, 0.159, 0.7267], ["O", 0.3763, 0.3625, 0.6944], ["O", 0.0471, 0.599, 0.8636], ["Ti", 0.1701, 0.0181, 0.668], ["Hf", 0.471, 0.61, 0.8291], ["Ti", 0.1901, 0.5524, 0.8734], ["O", 0.2461, 0.7783, 0.7586], ["N", 0.4176, 0.6753, 0.7873], ["Ti", 0.4244, 0.9312, 0.7792], ["O", 0.0036, 0.5077, 0.6434], ["N", 0.3339, 0.3563, 0.7534], ["O", 0.7726, 0.6014, 0.8744], ["Ti", 0.6718, 0.1995, 0.8276], ["Ti", 0.6183, 0.4143, 0.876], ["N", 0.8929, 0.5244, 0.7545], ["O", 0.3025, 0.6499, 0.965], ["N", 0.7411, 0.2419, 0.7462], ["Ti", 0.7651, 0.4165, 0.7212], ["O", 0.9947, 0.8079, 0.8284], ["N", 0.3453, 0.1659, 0.9607], ["O", 0.6333, 0.6013, 0.8004], ["O", 0.8114, 0.0563, 0.909], ["O", 0.4874, 0.4846, 0.643], ["N", 0.6373, 0.833, 0.9609], ["Ti", 0.8346, 0.6986, 0.6825], ["O", 0.5721, 0.2349, 0.7006], ["O", 0.4224, 0.5127, 0.9055], ["Hf", 0.9843, 0.1676, 0.9358], ["Ti", 0.0421, 0.5087, 0.6823], ["Ti", 0.6173, 0.7901, 0.777], ["O", 0.6465, 0.3376, 0.6435], ["O", 0.0237, 0.9825, 0.6409], ["O", 0.1344, 0.3968, 0.6895], ["Ti", 0.0077, 0.8406, 0.9418], ["N", 0.1385, 0.347, 0.9603], ["O", 0.8244, 0.148, 0.9642], ["Ti", 0.0775, 0.0326, 0.8761], ["Ti", 0.3376, 0.1844, 0.7657], ["Ti", 0.6342, 0.843, 0.6834], ["N", 0.3173, 0.5441, 0.731], ["O", 0.6559, 0.3345, 0.9638], ["O", 0.9965, 0.998, 0.9613], ["Ti", 0.9616, 0.7097, 0.8648], ["O", 0.6017, 0.4253, 0.7456], ["Hf", 0.4575, 0.6595, 0.9375], ["N", 0.0249, 0.8542, 0.8971], ["O", 0.5044, 0.038, 0.8129], ["O", 0.8414, 0.9441, 0.7896], ["O", 0.8547, 0.6964, 0.9615], ["O", 0.5154, 0.6471, 0.6902], ["N", 0.4669, 0.4201, 0.8535], ["O", 0.1911, 0.6901, 0.7041], ["O", 0.6339, 0.8278, 0.8244], ["Ti", 0.5265, 0.3309, 0.6728], ["O", 0.7643, 0.3854, 0.8049], ["O", 0.3079, 0.9883, 0.6883], ["O", 0.8033, 0.8489, 0.6976], ["Ti", 0.6476, 0.4521, 0.7857], ["O", 0.6649, 0.8435, 0.6442], ["N", 0.5553, 0.9161, 0.7549], ["O", 0.1915, 0.1008, 0.7956], ["O", 0.3394, 0.1708, 0.6446], ["Ti", 0.0032, 0.9872, 0.7242], ["Ti", 0.7757, 0.2102, 0.8908], ["O", 0.4848, 0.3021, 0.9053], ["Ti", 0.4982, 0.5199, 0.7257], ["Ti", 0.5995, 0.0929, 0.7265], ["Ti", 0.5033, 0.2036, 0.9411], ["Ti", 0.3332, 0.8562, 0.6691], ["O", 0.1883, 0.3799, 0.8695], ["O", 0.4666, 0.859, 0.6989], ["O", 0.298, 0.4134, 0.8113], ["O", 0.2344, 0.6049, 0.912], ["O", 0.7209, 0.049, 0.6988], ["Ti", 0.3334, 0.5017, 0.6646], ["Ti", 0.88, 0.3562, 0.7756], ["O", 0.7237, 0.0895, 0.8557], ["O", 0.0748, 0.4145, 0.7742], ["O", 0.8691, 0.1723, 0.6458], ["O", 0.2005, 0.3502, 0.6408], ["Ti", 0.003, 0.9252, 0.7963], ["O", 0.8367, 0.6787, 0.6437], ["N", 0.7016, 0.3079, 0.8637], ["O", 0.1976, 0.1088, 0.7339], ["O", 0.1496, 0.8376, 0.9626], ["O", 0.9233, 0.5961, 0.6995], ["O", 0.5089, 0.0199, 0.9624], ["O", 0.5181, 0.8368, 0.9119], ["O", 0.9516, 0.0284, 0.8468], ["Ti", 0.7946, 0.011, 0.8272], ["O", 0.3479, 0.6636, 0.8523], ["O", 0.4929, 0.5226, 0.9635], ["N", 0.999, 0.8615, 0.7576], ["O", 0.1762, 0.8417, 0.6431], ["O", 0.4302, 0.0735, 0.7536], ["Ti", 0.1052, 0.4827, 0.941], ["O", 0.6653, 0.5137, 0.6935], ["Ti", 0.3361, 0.2717, 0.8257], ["Ti", 0.6364, 0.9757, 0.936], ["Ti", 0.1992, 0.2907, 0.7184], ["O", 0.9664, 0.3376, 0.9131], ["O", 0.4792, 0.977, 0.6436], ["Ti", 0.3248, 0.3441, 0.8891], ["O", 0.1333, 0.1665, 0.9062], ["O", 0.6244, 0.6944, 0.7446], ["O", 0.033, 0.8545, 0.6987], ["O", 0.9926, 0.5167, 0.9651], ["O", 0.1078, 0.1289, 0.6866], ["O", 0.6278, 0.1462, 0.9145], ["O", 0.2511, 0.1369, 0.8581], ["Hf", 0.0527, 0.7216, 0.7366], ["Ti", 0.9068, 0.1966, 0.687], ["N", 0.8737, 0.3446, 0.6953], ["Ti", 0.3573, 0.7317, 0.7308], ["Ti", 0.2698, 0.4823, 0.7738], ["N", 0.3232, 0.6563, 0.6472], ["O", 0.813, 0.1781, 0.8051], ["N", 0.4743, 0.2871, 0.7988]]}, "structure_after_r2scan": {"lattice_angstrom": [[9.228, 5.328, 0.0], [-9.228, 5.328, 0.0], [0.0, 0.0, 45.125]], "sites_fractional": [["Si", 0.0015, 0.499, 0.6071], ["Si", 0.1677, 0.8322, 0.607], ["Si", 0.0035, 0.9964, 0.6063], ["Si", 0.172, 0.334, 0.6058], ["Si", 0.3322, 0.6631, 0.6086], ["Si", 0.3338, 0.1665, 0.6079], ["Si", 0.5, 0.4983, 0.607], ["Si", 0.6667, 0.8334, 0.6074], ["Si", 0.4989, 0.9966, 0.6072], ["Si", 0.6649, 0.3318, 0.6077], ["Si", 0.835, 0.6663, 0.6072], ["Si", 0.8414, 0.1667, 0.6085], ["C", 0.1676, 0.666, 0.5937], ["C", 0.3342, 0.0004, 0.5935], ["C", 0.168, 0.1651, 0.593], ["C", 0.3366, 0.5015, 0.5924], ["C", 0.4996, 0.831, 0.5937], ["C", 0.4997, 0.3318, 0.5934], ["C", 0.6679, 0.6664, 0.5942], ["C", 0.8355, 0.9984, 0.594], ["C", 0.67, 0.1654, 0.5954], ["C", 0.833, 0.4981, 0.5942], ["C", 0.0008, 0.8296, 0.5928], ["C", 0.0028, 0.3334, 0.5934], ["Si", 0.1671, 0.6666, 0.5517], ["Si", 0.3332, 0.0002, 0.5516], ["Si", 0.1672, 0.1663, 0.5514], ["Si", 0.3341, 0.5009, 0.5512], ["Si", 0.4994, 0.8322, 0.5518], ["Si", 0.4993, 0.3327, 0.5516], ["Si", 0.6666, 0.6666, 0.5518], ["Si", 0.8336, 0.9998, 0.5518], ["Si", 0.6674, 0.1664, 0.5523], ["Si", 0.8331, 0.4996, 0.5518], ["Si", 0.0001, 0.8323, 0.5512], ["Si", 0.0003, 0.3332, 0.5516], ["C", 0.1667, 0.5, 0.5377], ["C", 0.3333, 0.8333, 0.5377], ["C", 0.1667, 1.0, 0.5377], ["C", 0.3333, 0.3333, 0.5377], ["C", 0.5, 0.6667, 0.5377], ["C", 0.5, 0.1667, 0.5377], ["C", 0.6667, 0.5, 0.5377], ["C", 0.8333, 0.8333, 0.5377], ["C", 0.6667, 1.0, 0.5377], ["C", 0.8333, 0.3333, 0.5377], ["C", 0.0, 0.6667, 0.5377], ["C", 0.0, 0.1667, 0.5377], ["Si", 0.1667, 0.5, 0.4957], ["Si", 0.3333, 0.8333, 0.4957], ["Si", 0.1667, 1.0, 0.4957], ["Si", 0.3333, 0.3333, 0.4957], ["Si", 0.5, 0.6667, 0.4957], ["Si", 0.5, 0.1667, 0.4957], ["Si", 0.6667, 0.5, 0.4957], ["Si", 0.8333, 0.8333, 0.4957], ["Si", 0.6667, 1.0, 0.4957], ["Si", 0.8333, 0.3333, 0.4957], ["Si", 0.0, 0.6667, 0.4957], ["Si", 0.0, 0.1667, 0.4957], ["C", 0.1667, 0.6667, 0.4817], ["C", 0.3333, 0.0, 0.4817], ["C", 0.1667, 0.1667, 0.4817], ["C", 0.3333, 0.5, 0.4817], ["C", 0.5, 0.8333, 0.4817], ["C", 0.5, 0.3333, 0.4817], ["C", 0.6667, 0.6667, 0.4817], ["C", 0.8333, 0.0, 0.4817], ["C", 0.6667, 0.1667, 0.4817], ["C", 0.8333, 0.5, 0.4817], ["C", 0.0, 0.8333, 0.4817], ["C", 0.0, 0.3333, 0.4817], ["Si", 0.1667, 0.6667, 0.4399], ["Si", 0.3333, 0.0, 0.4399], ["Si", 0.1667, 0.1667, 0.4399], ["Si", 0.3333, 0.5, 0.4399], ["Si", 0.5, 0.8333, 0.4399], ["Si", 0.5, 0.3333, 0.4399], ["Si", 0.6667, 0.6667, 0.4399], ["Si", 0.8333, 0.0, 0.4399], ["Si", 0.6667, 0.1667, 0.4399], ["Si", 0.8333, 0.5, 0.4399], ["Si", 0.0, 0.8333, 0.4399], ["Si", 0.0, 0.3333, 0.4399], ["C", 1.0, 0.5, 0.4261], ["C", 0.1667, 0.8333, 0.4261], ["C", 0.0, 0.0, 0.4261], ["C", 0.1667, 0.3333, 0.4261], ["C", 0.3333, 0.6667, 0.4261], ["C", 0.3333, 0.1667, 0.4261], ["C", 0.5, 0.5, 0.4261], ["C", 0.6667, 0.8333, 0.4261], ["C", 0.5, 1.0, 0.4261], ["C", 0.6667, 0.3333, 0.4261], ["C", 0.8333, 0.6667, 0.4261], ["C", 0.8333, 0.1667, 0.4261], ["Si", 1.0, 0.5, 0.3841], ["Si", 0.1667, 0.8333, 0.3841], ["Si", 0.0, 0.0, 0.3841], ["Si", 0.1667, 0.3333, 0.3841], ["Si", 0.3333, 0.6667, 0.3841], ["Si", 0.3333, 0.1667, 0.3841], ["Si", 0.5, 0.5, 0.3841], ["Si", 0.6667, 0.8333, 0.3841], ["Si", 0.5, 1.0, 0.3841], ["Si", 0.6667, 0.3333, 0.3841], ["Si", 0.8333, 0.6667, 0.3841], ["Si", 0.8333, 0.1667, 0.3841], ["C", 0.1667, 0.6667, 0.3701], ["C", 0.3333, 0.0, 0.3701], ["C", 0.1667, 0.1667, 0.3701], ["C", 0.3333, 0.5, 0.3701], ["C", 0.5, 0.8333, 0.3701], ["C", 0.5, 0.3333, 0.3701], ["C", 0.6667, 0.6667, 0.3701], ["C", 0.8333, 0.0, 0.3701], ["C", 0.6667, 0.1667, 0.3701], ["C", 0.8333, 0.5, 0.3701], ["C", 0.0, 0.8333, 0.3701], ["C", 0.0, 0.3333, 0.3701], ["H", 0.1667, 0.6667, 0.3464], ["H", 0.3333, 0.0, 0.3464], ["H", 0.1667, 0.1667, 0.3464], ["H", 0.3333, 0.5, 0.3464], ["H", 0.5, 0.8333, 0.3464], ["H", 0.5, 0.3333, 0.3464], ["H", 0.6667, 0.6667, 0.3464], ["H", 0.8333, 0.0, 0.3464], ["H", 0.6667, 0.1667, 0.3464], ["H", 0.8333, 0.5, 0.3464], ["H", 0.0, 0.8333, 0.3464], ["H", 0.0, 0.3333, 0.3464], ["Si", 0.9961, 0.5015, 0.0012], ["Si", 0.1667, 0.8351, 0.0005], ["Si", 0.9991, 0.0002, 0.0005], ["Si", 0.1643, 0.3368, 0.9993], ["Si", 0.328, 0.6646, 0.0014], ["Si", 0.3353, 0.1687, 0.9982], ["Si", 0.4984, 0.5024, 0.9996], ["Si", 0.6625, 0.8319, 0.999], ["Si", 0.5001, 0.0019, 0.9993], ["Si", 0.664, 0.3348, 0.0003], ["Si", 0.8337, 0.6701, 0.9991], ["Si", 0.8313, 0.1646, 0.0004], ["C", 0.1637, 0.6679, 0.0144], ["C", 0.3332, 0.0006, 0.0133], ["C", 0.166, 0.1686, 0.0124], ["C", 0.3309, 0.4997, 0.0144], ["C", 0.4967, 0.8335, 0.0136], ["C", 0.4984, 0.3356, 0.0139], ["C", 0.6674, 0.6681, 0.0133], ["C", 0.8319, 0.9981, 0.0138], ["C", 0.6663, 0.1677, 0.0138], ["C", 0.8307, 0.5026, 0.0134], ["C", 0.0001, 0.8351, 0.0139], ["C", 0.9968, 0.3339, 0.0139], ["Si", 0.1664, 0.6672, 0.0561], ["Si", 0.3336, 0.0001, 0.0554], ["Si", 0.1669, 0.1674, 0.0551], ["Si", 0.3327, 0.4993, 0.0558], ["Si", 0.4994, 0.8335, 0.0555], ["Si", 0.4994, 0.3337, 0.0554], ["Si", 0.6671, 0.6669, 0.0553], ["Si", 0.8329, 0.9991, 0.0556], ["Si", 0.6665, 0.1667, 0.0556], ["Si", 0.8324, 0.5005, 0.0556], ["Si", 0.9997, 0.8336, 0.0559], ["Si", 0.9994, 0.3332, 0.0557], ["C", 0.1667, 0.5, 0.0696], ["C", 0.3333, 0.8333, 0.0696], ["C", 0.1667, 1.0, 0.0696], ["C", 0.3333, 0.3333, 0.0696], ["C", 0.5, 0.6667, 0.0696], ["C", 0.5, 0.1667, 0.0696], ["C", 0.6667, 0.5, 0.0696], ["C", 0.8333, 0.8333, 0.0696], ["C", 0.6667, 1.0, 0.0696], ["C", 0.8333, 0.3333, 0.0696], ["C", 0.0, 0.6667, 0.0696], ["C", 0.0, 0.1667, 0.0696], ["Si", 0.1667, 0.5, 0.1116], ["Si", 0.3333, 0.8333, 0.1116], ["Si", 0.1667, 1.0, 0.1116], ["Si", 0.3333, 0.3333, 0.1116], ["Si", 0.5, 0.6667, 0.1116], ["Si", 0.5, 0.1667, 0.1116], ["Si", 0.6667, 0.5, 0.1116], ["Si", 0.8333, 0.8333, 0.1116], ["Si", 0.6667, 1.0, 0.1116], ["Si", 0.8333, 0.3333, 0.1116], ["Si", 0.0, 0.6667, 0.1116], ["Si", 0.0, 0.1667, 0.1116], ["C", 0.1667, 0.6667, 0.1256], ["C", 0.3333, 0.0, 0.1256], ["C", 0.1667, 0.1667, 0.1256], ["C", 0.3333, 0.5, 0.1256], ["C", 0.5, 0.8333, 0.1256], ["C", 0.5, 0.3333, 0.1256], ["C", 0.6667, 0.6667, 0.1256], ["C", 0.8333, 0.0, 0.1256], ["C", 0.6667, 0.1667, 0.1256], ["C", 0.8333, 0.5, 0.1256], ["C", 0.0, 0.8333, 0.1256], ["C", 0.0, 0.3333, 0.1256], ["Si", 0.1667, 0.6667, 0.1674], ["Si", 0.3333, 0.0, 0.1674], ["Si", 0.1667, 0.1667, 0.1674], ["Si", 0.3333, 0.5, 0.1674], ["Si", 0.5, 0.8333, 0.1674], ["Si", 0.5, 0.3333, 0.1674], ["Si", 0.6667, 0.6667, 0.1674], ["Si", 0.8333, 0.0, 0.1674], ["Si", 0.6667, 0.1667, 0.1674], ["Si", 0.8333, 0.5, 0.1674], ["Si", 0.0, 0.8333, 0.1674], ["Si", 0.0, 0.3333, 0.1674], ["C", 1.0, 0.5, 0.1812], ["C", 0.1667, 0.8333, 0.1812], ["C", 0.0, 0.0, 0.1812], ["C", 0.1667, 0.3333, 0.1812], ["C", 0.3333, 0.6667, 0.1812], ["C", 0.3333, 0.1667, 0.1812], ["C", 0.5, 0.5, 0.1812], ["C", 0.6667, 0.8333, 0.1812], ["C", 0.5, 1.0, 0.1812], ["C", 0.6667, 0.3333, 0.1812], ["C", 0.8333, 0.6667, 0.1812], ["C", 0.8333, 0.1667, 0.1812], ["Si", 1.0, 0.5, 0.2232], ["Si", 0.1667, 0.8333, 0.2232], ["Si", 0.0, 0.0, 0.2232], ["Si", 0.1667, 0.3333, 0.2232], ["Si", 0.3333, 0.6667, 0.2232], ["Si", 0.3333, 0.1667, 0.2232], ["Si", 0.5, 0.5, 0.2232], ["Si", 0.6667, 0.8333, 0.2232], ["Si", 0.5, 1.0, 0.2232], ["Si", 0.6667, 0.3333, 0.2232], ["Si", 0.8333, 0.6667, 0.2232], ["Si", 0.8333, 0.1667, 0.2232], ["C", 0.1667, 0.6667, 0.2372], ["C", 0.3333, 0.0, 0.2372], ["C", 0.1667, 0.1667, 0.2372], ["C", 0.3333, 0.5, 0.2372], ["C", 0.5, 0.8333, 0.2372], ["C", 0.5, 0.3333, 0.2372], ["C", 0.6667, 0.6667, 0.2372], ["C", 0.8333, 0.0, 0.2372], ["C", 0.6667, 0.1667, 0.2372], ["C", 0.8333, 0.5, 0.2372], ["C", 0.0, 0.8333, 0.2372], ["C", 0.0, 0.3333, 0.2372], ["H", 0.1667, 0.6667, 0.2609], ["H", 0.3333, 0.0, 0.2609], ["H", 0.1667, 0.1667, 0.2609], ["H", 0.3333, 0.5, 0.2609], ["H", 0.5, 0.8333, 0.2609], ["H", 0.5, 0.3333, 0.2609], ["H", 0.6667, 0.6667, 0.2609], ["H", 0.8333, 0.0, 0.2609], ["H", 0.6667, 0.1667, 0.2609], ["H", 0.8333, 0.5, 0.2609], ["H", 0.0, 0.8333, 0.2609], ["H", 0.0, 0.3333, 0.2609], ["O", 0.0368, 0.1635, 0.7394], ["O", 0.3904, 0.356, 0.6957], ["O", 0.0757, 0.5979, 0.8659], ["Ti", 0.1664, 0.0182, 0.6688], ["Hf", 0.5041, 0.6063, 0.8315], ["Ti", 0.2202, 0.5501, 0.8735], ["O", 0.2719, 0.7552, 0.7564], ["N", 0.4493, 0.6793, 0.7903], ["Ti", 0.4502, 0.8954, 0.7797], ["O", 0.0026, 0.4999, 0.6433], ["N", 0.3609, 0.3556, 0.7562], ["O", 0.7996, 0.5897, 0.8759], ["Ti", 0.6892, 0.1848, 0.8267], ["Ti", 0.6408, 0.4037, 0.8771], ["N", 0.9055, 0.512, 0.7551], ["O", 0.3086, 0.6472, 0.965], ["N", 0.7647, 0.2303, 0.7463], ["Ti", 0.7825, 0.3975, 0.7215], ["O", 0.029, 0.809, 0.8307], ["N", 0.3534, 0.1651, 0.9609], ["O", 0.6609, 0.5893, 0.8015], ["O", 0.8242, 0.0489, 0.9093], ["O", 0.4908, 0.491, 0.6436], ["N", 0.6421, 0.8298, 0.9615], ["Ti", 0.8441, 0.6835, 0.6832], ["O", 0.5884, 0.2195, 0.7013], ["O", 0.451, 0.5139, 0.9054], ["Hf", 0.9956, 0.1622, 0.9364], ["Ti", 0.0537, 0.5023, 0.6813], ["Ti", 0.6528, 0.7767, 0.7774], ["O", 0.6468, 0.3307, 0.644], ["O", 0.0232, 0.9868, 0.6419], ["O", 0.1516, 0.3962, 0.6911], ["Ti", 0.013, 0.8366, 0.9425], ["N", 0.1461, 0.344, 0.9607], ["O", 0.8342, 0.1452, 0.9642], ["Ti", 0.1021, 0.031, 0.8768], ["Ti", 0.3879, 0.1881, 0.7664], ["Ti", 0.6414, 0.8419, 0.683], ["N", 0.3182, 0.5184, 0.7341], ["O", 0.6592, 0.3308, 0.9641], ["O", 0.0021, 0.9952, 0.962], ["Ti", 0.9876, 0.705, 0.8665], ["O", 0.6051, 0.3876, 0.7473], ["Hf", 0.4656, 0.6561, 0.9377], ["N", 0.0432, 0.8523, 0.898], ["O", 0.5292, 0.012, 0.812], ["O", 0.8698, 0.929, 0.7895], ["O", 0.8583, 0.6945, 0.962], ["O", 0.493, 0.65, 0.6963], ["N", 0.4943, 0.4143, 0.8545], ["O", 0.2097, 0.6845, 0.7026], ["O", 0.6686, 0.8177, 0.826], ["Ti", 0.5352, 0.3155, 0.6755], ["O", 0.7937, 0.3759, 0.8057], ["O", 0.3081, 0.9883, 0.688], ["O", 0.7792, 0.8011, 0.6954], ["Ti", 0.6791, 0.4434, 0.7859], ["O", 0.6637, 0.84, 0.6438], ["N", 0.5877, 0.8994, 0.7541], ["O", 0.2313, 0.1031, 0.7958], ["O", 0.3325, 0.1656, 0.6453], ["Ti", 0.054, 0.9972, 0.7315], ["Ti", 0.7943, 0.2016, 0.8909], ["O", 0.5006, 0.2925, 0.9054], ["Ti", 0.5072, 0.5, 0.7277], ["Ti", 0.6176, 0.0758, 0.7283], ["Ti", 0.5096, 0.1942, 0.9421], ["Ti", 0.3392, 0.8605, 0.6688], ["O", 0.2145, 0.3763, 0.8695], ["O", 0.4846, 0.8788, 0.6983], ["O", 0.333, 0.4096, 0.8122], ["O", 0.2552, 0.593, 0.9125], ["O", 0.7565, 0.0392, 0.6992], ["Ti", 0.3372, 0.4979, 0.664], ["Ti", 0.9054, 0.3463, 0.7766], ["O", 0.7504, 0.0829, 0.8548], ["O", 0.1024, 0.4272, 0.7807], ["O", 0.8703, 0.1686, 0.6445], ["O", 0.1957, 0.3454, 0.6413], ["Ti", 0.042, 0.9277, 0.7994], ["O", 0.8401, 0.671, 0.6439], ["N", 0.7114, 0.2899, 0.8626], ["O", 0.245, 0.1131, 0.7328], ["O", 0.1546, 0.8362, 0.9632], ["O", 0.9397, 0.5853, 0.7004], ["O", 0.5147, 0.0176, 0.9625], ["O", 0.5264, 0.8372, 0.9124], ["O", 0.9848, 0.0296, 0.8451], ["Ti", 0.8224, 0.0052, 0.8267], ["O", 0.3811, 0.6632, 0.8535], ["O", 0.4945, 0.5192, 0.9642], ["N", 0.0477, 0.8592, 0.7617], ["O", 0.1758, 0.8404, 0.6438], ["O", 0.4576, 0.0529, 0.7549], ["Ti", 0.1147, 0.4781, 0.9412], ["O", 0.6729, 0.4976, 0.6953], ["Ti", 0.3675, 0.2655, 0.8269], ["Ti", 0.6456, 0.973, 0.9365], ["Ti", 0.2155, 0.2951, 0.7223], ["O", 0.9793, 0.3326, 0.9129], ["O", 0.4816, 0.9797, 0.6433], ["Ti", 0.3493, 0.3422, 0.8904], ["O", 0.1477, 0.1616, 0.9066], ["O", 0.6478, 0.6679, 0.7467], ["O", 0.0349, 0.849, 0.7022], ["O", 0.9997, 0.5126, 0.9647], ["O", 0.0944, 0.121, 0.6902], ["O", 0.6519, 0.1506, 0.9155], ["O", 0.2784, 0.1347, 0.8593], ["Hf", 0.0729, 0.7092, 0.7375], ["Ti", 0.9289, 0.1872, 0.683], ["N", 0.893, 0.3331, 0.6951], ["Ti", 0.3761, 0.7127, 0.7256], ["Ti", 0.2964, 0.4882, 0.7776], ["N", 0.3257, 0.6533, 0.6475], ["O", 0.8351, 0.1661, 0.8038], ["N", 0.5116, 0.2733, 0.8012]]}, "definitions": "The barrier for holes is the channel's valence edge less the insulator's, and that for electrons is the insulator's conduction edge less the channel's. By our own rule, the glass's valence edge passes over one filled level for every 20 anions, which in oxides usually puts it 0.2 to 0.7 eV under the highest, and with nitrogen can put it further. Its conduction edge passes over up to as many empty levels that are spread over fewer than ten atoms.", "run_times": ["r²SCAN and HSE06 on the channel's crystal (8 atoms): 8 s on 16 vCPUs (Intel Xeon).", "melt, quench and vibrations of the glass with PET-MAD, 6 runs (107 atoms): 1,695 to 2,465 s each on 4 vCPUs (AMD EPYC).", "r²SCAN relaxation of the glass in the DFT code, 6 runs (107 atoms): 314 to 590 s each on 16 vCPUs (Intel Xeon).", "levels of the glass in the DFT code, once with HSE06 and twice with dielectric-dependent PBE0, 6 runs (107 atoms): 467 to 957 s each on 16 vCPUs (Intel Xeon).", "melt and quench of the insulator on the channel with PET-MAD, 10 runs (286 atoms): 889 to 2,749 s each on 16 vCPUs (AMD EPYC, Intel Xeon).", "r²SCAN relaxation of the stack in the DFT code, 10 runs (382 atoms): 226 to 854 s each on 16 vCPUs (Intel Xeon)."]}